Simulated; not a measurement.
{"material": "Ni(111) on BaO(001) (rock salt structure)", "family": "metal films on oxides and halides", "design": {"metal": "Ni(111)", "substrate": "BaO(001)"}, "interface": "Ni(111) on BaO(001) (rock salt structure)", "metal_structure": "fcc", "model": "A clean film on a clean face, at 0 K. It is strained to a common cell with at least six of its atoms to a layer, and never to a smaller one or a multiple of that, even where the two lattices match, so it usually meets the face at many different sites. The work of adhesion is the work to part them, or twice the metal's surface energy if that is less. The contact angle follows from it by the Young–Dupré equation.", "method": "r²SCAN+rVV10 with PAW at 450 eV, in the DFT code. The learned potential PET-MAD searched for the face's reconstruction and the film's placing, and DFT relaxed the lowest that it found, with the ceramic's lower half held and the film's outer layers rigid. There is no dipole correction. Each material's crystal and surface energy, and an insulator's band edges, were calculated once beforehand, and aren't among this design's timed runs.", "check_against_measurements": {"summary": "The work of adhesion was compared with published wetting, mostly read at second hand (Harding 1970, Ogino 1973, Li 1992, Gladkikh 2015, and others). Nearly all is of liquid drops, whose works were divided by 0.78, the median ratio of the liquids' measured tensions to the calculated surface energies. On 46 pairs, changes were 0.73 J/m² off, against 0.84 for predicting none, but changes of substrate alone were no better than predicting none, and Fe, Co and Ni on silica came out about 1 J/m² too low. So the least change is supported only for a change of metal. A single contact angle, fitted to all pairs, does better, at 0.60. Pairs that reacted in the laboratory were left out, though some are allowed here, such as Ti on MgO. The angle was not scored, and the height and the barrier are unchecked. Three pairs that were found later, on Y₂O₃ and BaTiO₃, were missed by 0.4 to 0.6 J/m², and leave those figures nearly as they are. Only 16 of the listed crystals were compared, so the rest are unchecked, as are films of Sb, Bi and compounds.", "properties": {"work of adhesion": {"bar": "missed, with an error in a change of 0.73 J/m² where at most 0.45 was allowed, and 73% of signs right where 80% were needed", "least_change_taken_as_resolved": "0.8 J/m²"}}, "failed": {"a work of adhesion's change between two substrates": "an error in a change of 0.68 J/m², against a bar of 0.45 and 0.60 for predicting no change"}}, "warnings": ["The pair was screened for reactions by a potential with no spin, which can miss this metal's."], "work_of_adhesion_J_per_m2": 1.02, "work_to_part_J_per_m2": 1.02, "work_to_part_before_sides_relax_J_per_m2": 1.88, "work_to_part_by_PET_MAD_J_per_m2": 0.84, "given_back_as_sides_relax_J_per_m2": {"film": 0.55, "ceramic": 0.31}, "contact_angle_degrees": 126, "metal_surface_energy_J_per_m2": 2.47, "ceramic_surface_energy_mean_of_both_faces_J_per_m2": 0.56, "first_layer_above_highest_ceramic_atom_angstrom": 2.48, "first_layer_to_nearest_ceramic_atom": {"Ni–Ba": {"least_angstrom": 3.01, "mean_angstrom": 3.25, "film_atoms": 15, "film_atoms_near_the_least": 12, "near_means_within_angstrom": 0.35}, "Ni–O": {"least_angstrom": 1.92, "mean_angstrom": 3.13, "film_atoms": 15, "film_atoms_near_the_least": 3, "near_means_within_angstrom": 0.35}}, "in_the_top_angstrom_of_a_cell_of_the_bare_face": "1 Ba and 1 O", "area_angstrom2": 76.1, "film_principal_strains": [0.0067, -0.0313], "angle_as_laid_between_film_shortest_in_plane_bond_and_face_shortest_repeat_degrees": 12.5, "k_mesh": [3, 3, 1], "electron_barrier_with_HSE06_edges_eV": 1.33, "ceramic_HSE06_gap_on_its_mesh_eV": 3.27, "barrier_range_over_the_middle_atoms_eV": 1.0, "barrier_definition": "The bulk's HSE06 conduction edge, lined up on the electrostatic potential at the slab's middle atoms, less the slab's r²SCAN+rVV10 Fermi level. The range is the span of those atoms' line-ups. That span is between single sites of a thin, relaxed slab, and isn't the mean's error. In 173 test designs the innermost atoms alone moved the mean by at most about 0.25 eV.", "bulk_HSE06_and_r2SCAN_edges_seconds_on_16_CPUs": 16, "structure_relaxed_by_PET_MAD": {"cell_angstrom": [[3.902, 7.803, 0.0], [-7.803, 3.902, 0.0], [0.0, 0.0, 25.439]], "elements": ["Ba", "Ba", "Ba", "Ba", "Ba", "O", "O", "O", "O", "O", "Ba", "Ba", "Ba", "Ba", "Ba", "O", "O", "O", "O", "O", "Ba", "Ba", "Ba", "Ba", "Ba", "O", "O", "O", "O", "O", "Ni", "Ni", "Ni", "Ni", "Ni", "Ni", "Ni", "Ni", "Ni", "Ni", "Ni", "Ni", "Ni", "Ni", "Ni", "Ni", "Ni", "Ni", "Ni", "Ni", "Ni", "Ni", "Ni", "Ni", "Ni", "Ni", "Ni", "Ni", "Ni", "Ni", "Ni", "Ni", "Ni", "Ni", "Ni", "Ni", "Ni", "Ni", "Ni", "Ni", "Ni", "Ni", "Ni", "Ni", "Ni", "Ni", "Ni", "Ni", "Ni", "Ni", "Ni", "Ni", "Ni", "Ni", "Ni", "Ni", "Ni", "Ni", "Ni", "Ni"], "positions_angstrom": [[-1.952, 5.848, 5.5], [-1.952, 9.75, 5.5], [-5.854, 5.848, 5.5], [1.949, 5.848, 5.5], [-1.952, 1.947, 5.5], [-3.928, 7.787, 5.596], [3.875, 7.787, 5.596], [-0.027, 3.886, 5.596], [-0.027, 7.787, 5.596], [-3.928, 3.886, 5.596], [-3.902, 3.902, 8.231], [-3.902, 7.803, 8.231], [0.0, 0.0, 8.231], [0.0, 3.902, 8.231], [0.0, 7.803, 8.231], [-1.951, 5.852, 8.231], [-1.951, 9.754, 8.231], [-5.852, 5.852, 8.231], [1.951, 5.852, 8.231], [-1.951, 1.951, 8.231], [-2.104, 5.833, 11.059], [-1.871, 9.879, 11.142], [-5.916, 5.737, 11.143], [2.11, 5.881, 11.053], [-1.939, 1.955, 11.158], [-3.883, 7.825, 11.424], [-7.772, 3.943, 10.782], [-0.077, 4.1, 11.405], [0.1, 7.649, 11.409], [-3.932, 3.904, 10.783], [-4.09, 16.248, 13.223], [-4.664, 14.078, 14.017], [-1.324, 19.542, 13.962], [-1.86, 17.213, 13.983], [-5.877, 17.96, 13.999], [-6.482, 15.643, 13.963], [-7.048, 13.308, 14.012], [-3.685, 18.923, 13.224], [-7.784, 19.533, 13.288], [-8.277, 17.231, 13.987], [-8.838, 14.894, 13.988], [-5.482, 20.316, 14.001], [-2.307, 14.865, 13.989], [-10.677, 16.397, 13.99], [-7.318, 21.854, 13.99], [-3.242, 17.403, 15.835], [-3.703, 15.092, 15.932], [-4.25, 12.726, 15.963], [-0.882, 18.188, 15.966], [-4.994, 18.974, 15.94], [-5.508, 16.618, 15.918], [-6.063, 14.283, 15.966], [-2.705, 19.717, 15.904], [-6.86, 20.513, 15.916], [-7.334, 18.212, 15.915], [-7.863, 15.864, 15.96], [-4.512, 21.317, 15.972], [-9.152, 19.755, 15.915], [-9.695, 17.414, 15.953], [-10.228, 15.061, 15.96], [-2.231, 18.41, 17.937], [-2.751, 16.069, 17.937], [-3.272, 13.728, 17.937], [-3.792, 11.387, 17.937], [-4.052, 19.97, 17.937], [-4.572, 17.629, 17.937], [-5.092, 15.288, 17.937], [-5.613, 12.948, 17.937], [-5.873, 21.531, 17.937], [-6.393, 19.19, 17.937], [-6.913, 16.849, 17.937], [-7.433, 14.508, 17.937], [-8.214, 20.751, 17.937], [-8.734, 18.41, 17.937], [-9.254, 16.069, 17.937], [-4.139, 16.329, 19.939], [-4.659, 13.988, 19.939], [-1.277, 19.45, 19.939], [-1.798, 17.109, 19.939], [-5.959, 17.89, 19.939], [-6.48, 15.549, 19.939], [-7.0, 13.208, 19.939], [-3.618, 18.67, 19.939], [-7.78, 19.45, 19.939], [-8.3, 17.109, 19.939], [-8.821, 14.768, 19.939], [-5.439, 20.231, 19.939], [-2.318, 14.768, 19.939], [-10.641, 16.329, 19.939], [-7.26, 21.791, 19.939]]}, "structure_relaxed_by_DFT": {"cell_angstrom": [[3.902, 7.803, 0.0], [-7.803, 3.902, 0.0], [0.0, 0.0, 25.439]], "elements": ["Ba", "Ba", "Ba", "Ba", "Ba", "O", "O", "O", "O", "O", "Ba", "Ba", "Ba", "Ba", "Ba", "O", "O", "O", "O", "O", "Ba", "Ba", "Ba", "Ba", "Ba", "O", "O", "O", "O", "O", "Ni", "Ni", "Ni", "Ni", "Ni", "Ni", "Ni", "Ni", "Ni", "Ni", "Ni", "Ni", "Ni", "Ni", "Ni", "Ni", "Ni", "Ni", "Ni", "Ni", "Ni", "Ni", "Ni", "Ni", "Ni", "Ni", "Ni", "Ni", "Ni", "Ni", "Ni", "Ni", "Ni", "Ni", "Ni", "Ni", "Ni", "Ni", "Ni", "Ni", "Ni", "Ni", "Ni", "Ni", "Ni", "Ni", "Ni", "Ni", "Ni", "Ni", "Ni", "Ni", "Ni", "Ni", "Ni", "Ni", "Ni", "Ni", "Ni", "Ni"], "positions_angstrom": [[-1.952, 5.848, 5.5], [-1.952, 9.75, 5.5], [-5.854, 5.848, 5.5], [1.949, 5.848, 5.5], [-1.952, 1.947, 5.5], [-3.928, 7.787, 5.596], [3.875, 7.787, 5.596], [-0.027, 3.886, 5.596], [-0.027, 7.787, 5.596], [-3.928, 3.886, 5.596], [-3.902, 3.902, 8.231], [-3.902, 7.803, 8.231], [0.0, 0.0, 8.231], [0.0, 3.902, 8.231], [0.0, 7.803, 8.231], [-1.951, 5.852, 8.231], [-1.951, 9.754, 8.231], [-5.852, 5.852, 8.231], [1.951, 5.852, 8.231], [-1.951, 1.951, 8.231], [-2.082, 5.842, 10.981], [-1.888, 9.856, 11.08], [-5.903, 5.753, 11.084], [2.094, 5.864, 10.977], [-1.944, 1.955, 11.091], [-3.896, 7.804, 11.356], [-7.766, 3.932, 10.751], [-0.084, 4.085, 11.343], [0.099, 7.632, 11.334], [-3.929, 3.878, 10.748], [-4.107, 16.26, 13.208], [-4.665, 14.066, 14.02], [-1.311, 19.521, 13.956], [-1.864, 17.192, 13.962], [-5.895, 17.95, 13.983], [-6.49, 15.622, 13.957], [-7.041, 13.271, 14.008], [-3.673, 18.883, 13.196], [-7.783, 19.513, 13.272], [-8.293, 17.211, 13.986], [-8.831, 14.862, 14.0], [-5.461, 20.293, 14.006], [-2.331, 14.85, 14.0], [-10.682, 16.368, 13.994], [-7.308, 21.819, 13.982], [-3.228, 17.403, 15.847], [-3.712, 15.08, 15.954], [-4.246, 12.72, 15.972], [-0.874, 18.181, 15.965], [-5.0, 18.963, 15.948], [-5.512, 16.626, 15.917], [-6.058, 14.293, 15.969], [-2.69, 19.725, 15.919], [-6.853, 20.516, 15.931], [-7.344, 18.205, 15.92], [-7.868, 15.855, 15.975], [-4.501, 21.306, 15.981], [-9.158, 19.755, 15.916], [-9.691, 17.413, 15.957], [-10.223, 15.061, 15.97], [-2.234, 18.423, 17.96], [-2.754, 16.082, 17.96], [-3.274, 13.741, 17.96], [-3.794, 11.4, 17.96], [-4.054, 19.983, 17.96], [-4.575, 17.642, 17.96], [-5.095, 15.301, 17.96], [-5.615, 12.96, 17.96], [-5.875, 21.544, 17.96], [-6.395, 19.203, 17.96], [-6.916, 16.862, 17.96], [-7.436, 14.521, 17.96], [-8.216, 20.764, 17.96], [-8.736, 18.423, 17.96], [-9.257, 16.082, 17.96], [-4.141, 16.342, 19.961], [-4.661, 14.001, 19.961], [-1.28, 19.463, 19.961], [-1.8, 17.122, 19.961], [-5.962, 17.902, 19.961], [-6.482, 15.562, 19.961], [-7.002, 13.22, 19.961], [-3.621, 18.683, 19.961], [-7.783, 19.463, 19.961], [-8.303, 17.122, 19.961], [-8.823, 14.781, 19.961], [-5.442, 20.244, 19.961], [-2.32, 14.781, 19.961], [-10.644, 16.342, 19.961], [-7.262, 21.804, 19.961]]}, "notes_on_the_results": {"warnings": ["The ceramic's top, from which the height is taken, is at its highest O, and 0.40 Å above the bare face's. Of the atoms in its outer 1 Å, 3 of 5 O have risen by 0.47 to 0.49 Å, 3 of 5 Ba have risen by 0.13 to 0.14 Å and 2 of 5 O have sunk by 0.11 Å. The rest have kept their heights within 0.1 Å."]}, "run_times": ["search of a film's placings with PET-MAD (90 atoms): 51 s on 16 vCPUs (AMD EPYC).", "r²SCAN+rVV10 relaxation of a slab, 5 runs (30 to 90 atoms): 22 to 2,146 s each on 16 vCPUs (AMD EPYC).", "r²SCAN+rVV10 levels of a slab (90 atoms): 181 s on 16 vCPUs (AMD EPYC)."]}